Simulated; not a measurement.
{"series": "The resistivity of foreign atoms on the Sc site of ScAl", "what_changes": "the foreign element", "about": "These values are gathered from the members' own records, and the series may have further members that aren't given here. A pair of members is compared in the methods that have both. The methods disagree on it if two put it in opposite orders, each by more than any stated margin, and it's otherwise too close to tell if one is within that margin. Signs are counted likewise. A percentage is null where the mean size is within the margin. Agreement between methods doesn't show that they're right.", "quantities": [{"quantity": "the added resistivity in the dilute limit, in µΩ·cm per at.%, as a mean over directions", "methods_and_checks": ["The cold residual resistivity of a lone relaxed defect, by plane-wave PAW DFT, with no spin–orbit coupling. This method passed its lab check on elemental metals. The main method differed from the measured residual resistivities of 67 solutes and vacancies, in 12 elemental metals, by 30% on average, where our limit for passing is 35%. The 6 vacancies were off by a factor of 1.6 on average (5 too high), and the 12 solutes in cobalt by a factor of 1.6 on average (11 too low). The worst was a magnetic solute, too low by a factor of 4.9 in r²SCAN, but within a quarter in three other functionals. The main method differed from 6 less certain values, among them Ru's only two, by a factor of 2.3 on average. We found no measurement for Rh, Ir or a compound."], "members": [{"member": "O beside a vacancy on the Sc site", "note": "The small cell's value is 15% higher, so the large one's may not have converged.", "r²SCAN": 22.4, "PBEsol": 23.4, "RPBE": 21.6, "LAK": 22.1}, {"member": "Cl", "note": "Even the large cell's outer half moves by 0.06 Å (rms), where under 0.01 is usual, so the defect's resistivity and energy may depend on the cell. In r²SCAN it's only metastable, since the same atoms are 0.22 eV lower as a pair: Cl at a vacancy of Al, near Al on the Sc site.", "r²SCAN": 49.3, "PBEsol": 51.5, "RPBE": 48.8, "LAK": 48.6}], "agreement": {"margin": 0.1, "all methods": {"on_each_member's_sign": {"agree": 2, "disagree": 0}, "on_each_pair's_order": {"agree": 1, "disagree": 0}}, "PBEsol against r²SCAN": {"on_each_member's_sign": {"agree": 2, "disagree": 0}, "on_each_pair's_order": {"agree": 1, "disagree": 0}, "mean_difference": 1.6, "mean_absolute_difference_as_percent_of_the_mean_size": 4.5, "mean_absolute_difference_in_changes_between_members_as_percent_of_their_mean_size": 4.5}, "RPBE against r²SCAN": {"on_each_member's_sign": {"agree": 2, "disagree": 0}, "on_each_pair's_order": {"agree": 1, "disagree": 0}, "mean_difference": -0.65, "mean_absolute_difference_as_percent_of_the_mean_size": 1.8, "mean_absolute_difference_in_changes_between_members_as_percent_of_their_mean_size": 1.1}, "LAK against r²SCAN": {"on_each_member's_sign": {"agree": 2, "disagree": 0}, "on_each_pair's_order": {"agree": 1, "disagree": 0}, "mean_difference": -0.5, "mean_absolute_difference_as_percent_of_the_mean_size": 1.4, "mean_absolute_difference_in_changes_between_members_as_percent_of_their_mean_size": 1.5}}}]}